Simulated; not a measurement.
{"material": "amorphous SiO₂/largely crystalline HfO₂ with an oxide layer of 75% La and 25% Ba", "family": "dipole layers between amorphous silica and largely crystalline hafnia", "design": {"dopant": "La", "codopant": "Ba", "share": 25}, "added_cations_1e14_per_cm2": {"Ba": 1.81, "La": 5.44}, "method": "Learned potentials made this structure. NEP89 quenched the two films, and PET-MAD relaxed them, and then, with every mass set to 25 u, melted the middle of the stack at 5000 K, held it at 3200 K for 4.5 ps, cooled it to 1400 K in 9 ps and then to 100 K, and relaxed it. r²SCAN at 500 eV (PAW, Γ point, dipole correction) then relaxed it for up to 12 steps, towards 0.12 eV/Å. Atoms tagged 0 stayed where the potentials put them, and those tagged 2 moved as one body. The undoped stacks' and crystalline oxides' values were calculated beforehand in the DFT code, with the same PAW files. A threshold shift is the vacuum step of a blank, which is the same stack with a layer of HfO₂, less this stack's.", "check_against_measurements": "This method missed its check: for six elements, differences between mean shifts were 0.32 V off, where 0.25 was allowed and predicting no change gives 0.44. That supports a large change's direction, and not its size. The other quantities are unchecked. No measured shift was compared for Ba.", "limits": "There is no silicon channel, gate metal or fixed charge, and the layer was put at the interface by hand. The potentials have no explicit long-range electrostatics. PET-MAD's energies favour large dipoles more than r²SCAN's do, so it probably exaggerates differences between layers. The slab's free faces can set its gap. The melt's height is fixed by an assumed volume for each oxide, which the added thickness mostly repeats.", "note": "This is one small glass. Its step scatters from glass to glass by 0.6 to 1.2 V, depending on the layer, so only the mean of many is a prediction. A state's shares are as the DFT code divides it among the atoms, and another division would give other shares.", "zero_of_the_shifts": "The blank only adds HfO₂ to HfO₂, which should shift nothing, yet its vacuum step lies 0.26 ± 0.05 V from that of the stack with no layer, for an unknown cause. So the zero of these shifts is unsure by about that much, and those from the blank were mostly more negative than the measured ones.", "threshold_shift_of_all_cells_V": {"mean": -0.888, "standard_error": 0.074, "cells": 128, "mean_from_the_stack_with_no_layer": -0.624}, "r2SCAN": {"vacuum_step_hafnia_less_silica_eV": -0.702, "slab_gap_eV": 4.161, "highest_filled_state_shares": {"Si": 0.0, "O": 0.94, "Hf": 0.05, "La": 0.01, "Ba": 0.0}, "lowest_empty_state_shares": {"Si": 0.26, "O": 0.61, "Hf": 0.04, "La": 0.08, "Ba": 0.02}, "threshold_shift_V": -1.215, "largest_force_left_eV_per_angstrom": 0.1, "dopants": {"Ba": {"effective_coordination_number": 5.03, "oxygen_bond_angstrom": 2.631, "share_of_its_oxygens_on_Si": 0.27, "share_of_its_oxygens_on_Hf": 0.73}, "La": {"effective_coordination_number": 5.89, "oxygen_bond_angstrom": 2.479, "share_of_its_oxygens_on_Si": 0.19, "share_of_its_oxygens_on_Hf": 0.81}}, "Si_O_Si_bridges": 45, "oxygens_on_one_Si": 6, "O_O_bonds": 0}, "structure_from_the_learned_potentials": {"cell_angstrom": [10.5, 10.5, 29.0], "elements": "Si Si O O Si O Si O O O O O Si O O O Si O O O O Si O O Si O O O O O Si O O O O O O Si O O Si O O O Si O O O O O O Si O Si O O O Si O Si Si O Si Si Si Si Si O Si O Si O O O O Hf O Hf O O Hf O O Hf Hf Hf O Hf Hf O Hf O O O O O O O O Hf Hf O O O Hf Hf O Hf O O O O O Hf O O Hf Hf O O O Hf O O O O O Hf O O O Hf Hf O O O O Hf Hf Hf O O O O O O O O O O La La O Ba O O La O La La Ba O La", "tags": "1110110010101001010011110011100110001110111001110010000001111010000001102221222211111211211112222121222122122211211222111121112111222122112121211111111111111111111", "positions_angstrom": [[9.828, 7.985, 11.236], [10.191, 4.922, 11.142], [9.567, 7.673, 9.688], [8.092, 8.083, 7.501], [0.218, 2.828, 8.877], [6.877, 7.111, 10.204], [3.524, 4.917, 7.526], [3.116, 3.634, 6.582], [1.458, 9.968, 9.322], [4.098, 6.416, 5.034], [0.307, 4.115, 12.361], [0.769, 2.7, 5.605], [0.157, 10.468, 10.106], [2.774, 8.664, 6.004], [2.64, 6.227, 7.167], [7.65, 1.712, 9.476], [5.498, 5.743, 5.666], [0.184, 4.254, 9.712], [1.29, 6.825, 5.078], [4.812, 10.078, 5.598], [3.589, 8.613, 10.314], [4.365, 4.796, 10.438], [8.503, 5.024, 10.991], [3.476, 0.739, 10.505], [6.309, 0.128, 5.792], [5.06, 5.32, 7.173], [5.531, 8.122, 12.117], [3.957, 6.118, 11.33], [3.45, 4.774, 9.112], [6.863, 2.955, 7.236], [2.055, 2.389, 6.561], [5.203, 2.007, 9.113], [2.923, 8.064, 12.835], [10.346, 6.828, 7.419], [1.585, 2.335, 8.119], [8.13, 5.674, 8.514], [0.161, 1.646, 10.089], [7.957, 0.54, 10.557], [3.963, 3.371, 11.107], [6.619, 6.899, 5.61], [2.279, 8.638, 14.302], [9.125, 10.231, 9.696], [6.819, 9.845, 10.613], [3.594, 10.123, 8.033], [2.75, 7.057, 5.773], [8.589, 3.21, 13.849], [5.978, 4.737, 10.104], [0.178, 9.384, 11.422], [6.418, 1.572, 5.033], [9.166, 7.465, 5.178], [8.369, 1.127, 12.0], [3.431, 10.082, 6.427], [10.021, 4.987, 5.668], [7.791, 7.989, 5.893], [2.642, 0.963, 6.063], [6.151, 4.342, 5.059], [6.517, 0.387, 7.377], [3.979, 7.753, 11.66], [0.013, 6.541, 11.669], [3.081, 9.978, 9.554], [4.622, 1.911, 10.653], [9.66, 3.036, 7.588], [7.345, 5.572, 9.935], [9.029, 7.041, 8.34], [10.364, 6.546, 5.808], [6.956, 3.012, 5.602], [6.589, 1.735, 8.263], [8.534, 3.008, 5.206], [9.867, 3.431, 6.013], [3.474, 9.038, 15.315], [6.874, 8.362, 11.228], [7.341, 9.453, 5.34], [5.975, 7.316, 23.961], [8.367, 9.065, 21.954], [3.167, 0.315, 23.908], [3.666, 1.936, 19.589], [5.646, 2.066, 22.15], [9.784, 0.312, 22.439], [5.974, 0.316, 23.961], [3.117, 9.067, 21.951], [7.706, 6.795, 16.952], [4.105, 9.178, 18.335], [2.13, 5.154, 17.501], [0.29, 1.51, 19.06], [2.078, 3.252, 16.901], [7.118, 9.065, 23.538], [7.012, 6.715, 19.304], [7.401, 1.778, 19.865], [4.533, 7.316, 22.434], [8.699, 2.086, 18.474], [2.82, 9.229, 19.865], [9.524, 0.509, 20.41], [5.978, 7.928, 17.217], [5.646, 5.565, 22.149], [3.117, 2.067, 21.952], [0.725, 0.312, 23.964], [3.117, 5.569, 21.952], [4.207, 3.898, 20.292], [8.415, 3.817, 23.913], [5.503, 5.229, 19.488], [1.87, 5.563, 23.539], [5.974, 3.817, 23.963], [0.395, 9.064, 22.151], [1.988, 7.584, 19.171], [7.12, 5.565, 23.539], [1.87, 2.063, 23.539], [5.69, 1.903, 19.003], [7.119, 2.065, 23.539], [0.725, 3.814, 23.967], [3.165, 3.816, 23.907], [5.974, 4.268, 13.45], [1.958, 0.502, 19.753], [8.366, 2.067, 21.955], [5.276, 4.36, 15.451], [9.012, 5.402, 17.832], [3.166, 7.316, 23.91], [9.782, 7.313, 22.439], [4.534, 3.817, 22.435], [0.456, 2.048, 17.157], [7.102, 4.051, 19.894], [5.057, 5.108, 17.609], [8.663, 5.425, 19.776], [0.394, 5.564, 22.152], [6.22, 2.304, 15.182], [1.598, 7.286, 14.986], [4.181, 5.935, 14.99], [0.394, 2.064, 22.154], [6.806, 2.508, 13.323], [9.982, 4.028, 20.321], [8.6, 8.404, 17.849], [0.726, 7.313, 23.964], [1.871, 9.062, 23.538], [9.782, 3.813, 22.44], [8.608, 7.56, 15.394], [8.416, 7.316, 23.914], [8.416, 0.314, 23.912], [7.218, 10.039, 19.529], [5.891, 8.54, 19.112], [4.534, 0.317, 22.436], [9.159, 9.145, 19.56], [5.645, 9.066, 22.148], [4.66, 7.231, 20.204], [8.366, 5.568, 21.954], [9.286, 0.885, 15.184], [4.403, 0.143, 20.405], [0.72, 3.71, 15.226], [8.352, 8.161, 11.992], [3.427, 3.428, 15.354], [10.493, 10.052, 18.306], [9.678, 7.237, 20.295], [2.098, 5.118, 14.062], [10.007, 9.396, 16.047], [7.181, 5.091, 15.87], [8.148, 5.84, 13.626], [1.154, 9.806, 14.194], [5.672, 1.622, 11.83], [3.466, 7.154, 16.881], [1.791, 3.022, 19.207], [8.95, 3.115, 16.33], [1.672, 5.32, 19.804], [4.943, 0.385, 16.361], [3.403, 1.863, 17.613], [10.327, 1.721, 13.437]]}, "structure_after_r2SCAN": {"cell_angstrom": [10.5, 10.5, 29.0], "elements": "Si Si O O Si O Si O O O O O Si O O O Si O O O O Si O O Si O O O O O Si O O O O O O Si O O Si O O O Si O O O O O O Si O Si O O O Si O Si Si O Si Si Si Si Si O Si O Si O O O O Hf O Hf O O Hf O O Hf Hf Hf O Hf Hf O Hf O O O O O O O O Hf Hf O O O Hf Hf O Hf O O O O O Hf O O Hf Hf O O O Hf O O O O O Hf O O O Hf Hf O O O O Hf Hf Hf O O O O O O O O O O La La O Ba O O La O La La Ba O La", "tags": "1110110010101001010011110011100110001110111001110010000001111010000001102221222211111211211112222121222122122211211222111121112111222122112121211111111111111111111", "positions_angstrom": [[9.781, 7.906, 11.267], [10.187, 4.841, 11.158], [9.507, 7.643, 9.71], [8.092, 8.083, 7.501], [0.213, 2.785, 8.881], [6.824, 6.922, 10.294], [3.524, 4.917, 7.526], [3.116, 3.634, 6.582], [1.422, 9.824, 9.27], [4.098, 6.416, 5.034], [0.305, 3.991, 12.337], [0.769, 2.7, 5.605], [0.114, 10.377, 10.002], [2.774, 8.664, 6.004], [2.64, 6.227, 7.167], [7.643, 1.656, 9.463], [5.498, 5.743, 5.666], [0.201, 4.198, 9.718], [1.29, 6.825, 5.078], [4.812, 10.078, 5.598], [3.589, 8.514, 10.241], [4.408, 4.659, 10.396], [8.509, 4.882, 10.954], [3.371, 0.669, 10.46], [6.309, 0.128, 5.792], [5.06, 5.32, 7.173], [5.494, 8.105, 12.092], [4.093, 6.018, 11.25], [3.453, 4.703, 9.096], [6.863, 2.955, 7.236], [2.055, 2.389, 6.561], [5.165, 1.944, 9.049], [2.862, 7.864, 12.703], [10.346, 6.828, 7.419], [1.585, 2.335, 8.119], [8.13, 5.674, 8.514], [0.147, 1.551, 10.034], [7.932, 0.348, 10.384], [3.987, 3.243, 11.062], [6.619, 6.899, 5.61], [2.243, 8.253, 14.217], [9.127, 10.164, 9.459], [6.828, 9.629, 10.37], [3.594, 10.123, 8.033], [2.75, 7.057, 5.773], [8.512, 2.845, 13.693], [6.016, 4.555, 10.027], [0.071, 9.364, 11.372], [6.418, 1.572, 5.033], [9.166, 7.465, 5.178], [8.324, 0.786, 11.872], [3.431, 10.082, 6.427], [10.021, 4.987, 5.668], [7.791, 7.989, 5.893], [2.642, 0.963, 6.063], [6.151, 4.342, 5.059], [6.517, 0.387, 7.377], [3.976, 7.636, 11.58], [-0.028, 6.46, 11.643], [3.038, 9.884, 9.526], [4.583, 1.775, 10.581], [9.66, 3.036, 7.588], [7.357, 5.44, 9.909], [9.029, 7.041, 8.34], [10.364, 6.546, 5.808], [6.956, 3.012, 5.602], [6.589, 1.735, 8.263], [8.534, 3.008, 5.206], [9.867, 3.431, 6.013], [3.478, 8.548, 15.205], [6.851, 8.255, 11.196], [7.341, 9.453, 5.34], [5.912, 6.471, 23.678], [8.304, 8.22, 21.671], [3.104, -0.53, 23.626], [3.618, 1.137, 19.287], [5.582, 1.221, 21.867], [9.721, -0.533, 22.156], [5.911, -0.529, 23.679], [3.054, 8.222, 21.669], [7.706, 6.093, 16.744], [4.068, 8.403, 18.12], [1.925, 4.388, 17.062], [0.208, 0.74, 18.796], [1.966, 2.405, 16.634], [7.055, 8.22, 23.256], [6.974, 5.91, 19.036], [7.338, 0.929, 19.609], [4.47, 6.471, 22.152], [8.6, 1.239, 18.189], [2.739, 8.48, 19.604], [9.468, -0.304, 20.143], [5.928, 7.17, 16.995], [5.582, 4.72, 21.866], [3.054, 1.222, 21.669], [0.662, -0.533, 23.682], [3.054, 4.724, 21.67], [4.166, 3.054, 20.016], [8.352, 2.971, 23.63], [5.415, 4.453, 19.269], [1.807, 4.718, 23.257], [5.911, 2.972, 23.68], [0.332, 8.219, 21.869], [1.981, 6.799, 18.879], [7.056, 4.72, 23.257], [1.807, 1.218, 23.256], [5.635, 1.048, 18.712], [7.056, 1.219, 23.257], [0.662, 2.968, 23.684], [3.102, 2.97, 23.625], [5.808, 3.615, 13.341], [1.914, -0.236, 19.466], [8.303, 1.222, 21.672], [5.102, 3.676, 15.316], [8.999, 4.655, 17.576], [3.103, 6.471, 23.628], [9.719, 6.468, 22.157], [4.47, 2.971, 22.152], [0.37, 1.131, 16.881], [7.022, 3.242, 19.595], [4.854, 4.345, 17.429], [8.58, 4.585, 19.517], [0.331, 4.718, 21.87], [6.256, 1.743, 15.127], [1.538, 6.893, 14.854], [4.084, 5.302, 14.799], [0.331, 1.219, 21.872], [6.825, 1.953, 13.239], [9.901, 3.16, 20.016], [8.464, 7.773, 17.621], [0.663, 6.468, 23.681], [1.808, 8.217, 23.256], [9.719, 2.968, 22.158], [8.577, 6.882, 15.177], [8.352, 6.471, 23.631], [8.353, -0.531, 23.629], [7.153, 9.261, 19.339], [5.844, 7.75, 18.904], [4.471, -0.528, 22.154], [9.133, 8.331, 19.335], [5.582, 8.221, 21.866], [4.619, 6.398, 19.949], [8.303, 4.722, 21.672], [9.025, 0.303, 14.858], [4.345, -0.683, 20.13], [0.577, 2.828, 15.0], [8.3, 8.088, 12.007], [3.292, 2.753, 15.107], [10.5, 9.207, 18.117], [9.647, 6.39, 20.007], [1.859, 4.579, 14.149], [9.885, 8.858, 15.827], [7.009, 4.488, 15.712], [7.499, 5.505, 13.386], [1.105, 9.412, 14.143], [5.655, 1.299, 11.654], [3.397, 6.544, 16.671], [1.728, 2.262, 18.855], [8.748, 2.514, 16.117], [1.567, 4.565, 19.44], [5.152, -0.34, 16.25], [3.373, 1.07, 17.314], [10.324, 1.236, 13.336]]}, "run_times": ["melt and quench of 2 cells with the learned potential PET-MAD, 64 runs (163 atoms): 2,052 to 6,384 s each on 4 vCPUs (AMD EPYC, Intel Xeon).", "r²SCAN relaxation, 128 runs (163 atoms): 150 to 1,364 s each on 16 vCPUs (AMD EPYC, Intel Xeon).", "HSE06 single point, 4 runs (163 atoms): 572 to 714 s each on 16 vCPUs (AMD EPYC)."]}